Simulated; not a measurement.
{"formula": "BaMg2RuGa", "space_group": "P4/mmm", "property": "orbital make-up of the electronic states", "method": {"name": "r²SCAN, with Löwdin's projections of the states", "program": "our DFT code", "known_error": "In our tests on 61 crystals, our DFT code and VASP agreed within 0.05 eV on a centre and 1 point on a share nine times in ten, but another choice of orbitals often changes a share by 10 to 60% of itself, and typically moves a centre by 0.1 eV, or by 0.3 for an early metal's d and 0.7 for a metal's p."}, "notes": ["Our DFT code projects the states on free atoms' orbitals, made orthogonal by Löwdin's method, and our own script averages over energy, so counts and shares are approximate.", "A shell's centre is the mean energy of the middle 80% of its filled states, over all its element's atoms, and its marks are the means around their 10% and 90% points. Its count includes its share of the bonds, so a formally empty shell has one too.", "Energies are from the Fermi level, and states are counted down to −12 eV, or −17 for Ba 5p, Ga 4s and Ga 4p. A shell may have gaps between its marks, so its centre is a mean and needn't be a level. Weight in a distant band can pull a mark far out, and the centre too.", "Densities of states are of both spins, and are converged to about 5%, except beside narrow peaks and in dips. Those at the Fermi level are averaged over about 0.1 eV, so beside a steep edge they take in its tail.", "The rest of the states lies in shells that aren't named, such as most elements' outer s, or in no orbital, as between the atoms. Most metals' empty p shells aren't projected on, so their neighbours' counts and shares take in part of that weight.", "The empty d shell of Ba is projected on for the shares, and not for the counts.", "The d shell of Ba is wide enough to take in part of the neighbours' states, so its weight at the Fermi level can be too high.", "These states are calculated without spin–orbit coupling, which would split Ba 5p."], "values": {"filled_shells": {"Ba 5p": {"electrons_per_atom": 6.0, "centre_eV": -14.05, "lower_mark_eV": -14.1, "upper_mark_eV": -14.0}, "Ru 4d": {"electrons_per_atom": 8.1, "centre_eV": -1.64, "lower_mark_eV": -2.6, "upper_mark_eV": -1.0}, "Ga 4s": {"electrons_per_atom": 1.5, "centre_eV": -5.74, "lower_mark_eV": -6.7, "upper_mark_eV": -3.0}, "Ga 4p": {"electrons_per_atom": 2.7, "centre_eV": -1.78, "lower_mark_eV": -3.6, "upper_mark_eV": -0.3}}, "states_at_the_fermi_level_per_eV_per_atom": 0.42, "mean_states_per_eV_per_atom_in_ranges_from_the_fermi_level": {"−1.5 to 0 eV": 0.81, "−0.3 to 0 eV": 0.55, "0 to 0.3 eV": 0.38, "0 to 1.5 eV": 0.39}, "shares_at_the_fermi_level_percent": {"Ga 4p": 32, "Ba 5d": 27, "Ru 4d": 18, "Ga 4s": 1, "the rest": 23}, "states_at_the_fermi_level_per_eV_per_atom_of_its_element": {"Ba 5d": 0.56, "Ru 4d": 0.37, "Ga 4s": 0.014, "Ga 4p": 0.66}}, "structure": {"cell": {"a": 5.081, "c": 4.902}, "sites": [["Ba", "1a", 0, 0, 0], ["Mg", "2e", 0, 0.5, 0.5], ["Ru", "1d", 0.5, 0.5, 0.5], ["Ga", "1c", 0.5, 0.5, 0]], "relaxed_in": "r²SCAN", "starting_structure": "a calculated one from the Alexandria database"}, "ground_state": {"method": "r²SCAN", "program": "our DFT code", "energy_above_hull_meV_per_atom": 53, "magnetic_order": "none"}, "notes_on_the_results": {"notes": ["Within 1.5 eV of the Fermi level the density of states, per eV and atom and averaged over about 0.1 eV, is highest (1.85) at −1.35 eV. It stays above half of that from −2.23 to −1.07 eV, which reaches beyond those 1.5 eV. Within 1.5 eV of the Fermi level it is lowest (0.21) at +1.45 eV."]}, "run_times": {"this_property": ["Our DFT code, r²SCAN single point with density of states, 2 runs (5 atoms, 7×7×7 k-mesh, 2,366-point k-mesh for the density of states): 23 to 28 s each on 4 vCPUs (AMD EPYC).", "Of these, the runs added for the analysis of the shells (methods run: r²SCAN) used 1.9 vCPU-minutes.", "Of these, the runs added for the analysis of the Fermi level (methods run: r²SCAN) used 92 vCPU-seconds.", "A calculation may also rest on runs that weren't added for it."]}}